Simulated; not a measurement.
{"series": "A molecule breaks one of a surface atom's bonds (the etchant: HF; the proton's relay: none; the surface: β-Si₃N₄(0001) with 6.0 Cl and 6.0 NH per nm²; the site: 1; the atom's end groups at first: Cl; the kind of bond: one to the solid; the earlier steps' gas: HCl)", "what_changes": "the number of earlier steps on that atom, and where an atom has unlike bonds the one that breaks", "about": "These values are gathered from the members' own records, and the series may have further members that aren't given here. A pair of members is compared in the methods that have both. The methods disagree on it if two put it in opposite orders, each by more than any stated margin, and it's otherwise too close to tell if one is within that margin. Signs are counted likewise. A percentage is null where the mean size is within the margin. Agreement between methods doesn't show that they're right.", "quantities": [{"quantity": "the barrier from the lowest earlier minimum on the surface to the saddle, in eV", "methods_and_checks": ["Plane-wave PAW DFT on slabs in VASP 6.6.1, with no zero-point terms. A learned potential proposed the structures, r²SCAN+rVV10 converged them, and any other method is a single point on those. Where 17 saddles from the same search were set against experiments, mostly for small molecules on silicon and metals, r²SCAN+rVV10's energy from the gas was off by 0.38 eV on average (70% of their mean size), and too low in 16. Against seven measured activation energies of eliminations from silanes, halodisilanes and germanes in the gas, r²SCAN+rVV10 with zero-point terms was off by 0.18 eV on average (8%), and missed our mark on the changes between like reactions (0.28 eV off, or about 100% of their mean size). On those molecules ωB97M-V (7%) and CCSD(T) (5%) met our marks. The highest step of one atom's removal didn't predict the measured activation energies of eight whole etches of Si and SiO₂, and missed our mark. Three of those, all by halogens or their atoms, had a stage for which no path to a stable product was found, and the other five were off by 0.8 eV on average (about 80%). These checks, and any counts of repeated searches, are from calculations in our DFT code, another code. The quickest 26 of 28 steps that were searched afresh in both codes had the same sort of outcome, though in one a search found only a part of the path. Their r²SCAN+rVV10 barriers and other energies differed by a mean 0.018 eV (under 2%), and by at most 0.05 eV but for two reaction energies (0.13 and 0.28 eV), whose searches probably found different products. The other 2 weren't compared. RPBE has no dispersion term, so can put a state that dispersion binds, as it does a large adsorbed molecule, far too high. The methods' agreement is therefore also counted without it. A value “on a cluster” is a hybrid's on the slab, corrected to the named method on a cluster that is cut from it, and so isn't independent of that hybrid's."], "members": [{"member": "0, (*N)₂(*NH)SiCl, bond to *N (a back bond)", "note": "Its own record lists a doubt.", "r²SCAN+rVV10": 1.64, "CCSD(T) on a cluster": 1.95, "HSE06-D3(BJ)": 1.84, "rev-vdW-DF2": 1.55, "RPBE": 2.12, "ωB97M-V on a cluster": 1.83}, {"member": "0, (*N)₂(*NH)SiCl, bond to *NH (a back bond)", "note": "Its path reached no stable product. Its path passes a lower adduct in which the bond stays as a dative one (intermediate 1), and like steps that are written as additions stop at that adduct."}, {"member": "1, (*N)₂SiCl₂, bond to *N (a back bond)", "note": "Its own record lists a doubt. It counts from an adsorbed form off the path, in which the gas lies 6.5 Å from the nearest of the surface's reacting atoms, and 0.56 eV of it in r²SCAN+rVV10 is only the rise from there to the path's start. In its product the site's dative bond has parted too. The last earlier step costs about 1 eV or more in r²SCAN+rVV10, and the values here include the relief of any strain that it left.", "r²SCAN+rVV10": 0.62, "HSE06-D3(BJ)": 0.83, "rev-vdW-DF2": 0.64, "RPBE": 1.12}, {"member": "2, (*N)SiCl₃, bond to *N (a back bond)", "note": "Its own record lists a doubt. Its layer is crowded, and the value includes that strain or its relief.", "r²SCAN+rVV10": 0.78, "CCSD(T) on a cluster": 1.0, "HSE06-D3(BJ)": 0.9, "rev-vdW-DF2": 0.7, "RPBE": 0.82, "ωB97M-V on a cluster": 0.93}], "agreement": {"margin": 0.03, "all methods but CCSD(T) on a cluster and RPBE and ωB97M-V on a cluster": {"on_each_member's_sign": {"agree": 3, "disagree": 0}, "on_each_pair's_order": {"agree": 3, "disagree": 0}}, "all methods": {"on_each_member's_sign": {"agree": 3, "disagree": 0}, "on_each_pair's_order": {"agree": 2, "disagree": 1}}, "HSE06-D3(BJ) against r²SCAN+rVV10": {"on_each_member's_sign": {"agree": 3, "disagree": 0}, "on_each_pair's_order": {"agree": 3, "disagree": 0}, "mean_difference": 0.177, "mean_absolute_difference_as_percent_of_the_mean_size": 17.4, "mean_absolute_difference_in_changes_between_members_as_percent_of_their_mean_size": 8.8}, "rev-vdW-DF2 against r²SCAN+rVV10": {"on_each_member's_sign": {"agree": 3, "disagree": 0}, "on_each_pair's_order": {"agree": 3, "disagree": 0}, "mean_difference": -0.05, "mean_absolute_difference_as_percent_of_the_mean_size": 6.2, "mean_absolute_difference_in_changes_between_members_as_percent_of_their_mean_size": 10.8}, "RPBE against r²SCAN+rVV10": {"on_each_member's_sign": {"agree": 3, "disagree": 0}, "on_each_pair's_order": {"agree": 2, "disagree": 1}, "mean_difference": 0.34, "mean_absolute_difference_as_percent_of_the_mean_size": 33.6, "mean_absolute_difference_in_changes_between_members_as_percent_of_their_mean_size": 45.1}, "CCSD(T) on a cluster against r²SCAN+rVV10": {"on_each_member's_sign": {"agree": 2, "disagree": 0}, "on_each_pair's_order": {"agree": 1, "disagree": 0}, "mean_difference": 0.265, "mean_absolute_difference_as_percent_of_the_mean_size": 21.9, "mean_absolute_difference_in_changes_between_members_as_percent_of_their_mean_size": 10.5}, "ωB97M-V on a cluster against r²SCAN+rVV10": {"on_each_member's_sign": {"agree": 2, "disagree": 0}, "on_each_pair's_order": {"agree": 1, "disagree": 0}, "mean_difference": 0.17, "mean_absolute_difference_as_percent_of_the_mean_size": 14.0, "mean_absolute_difference_in_changes_between_members_as_percent_of_their_mean_size": 4.7}}}, {"quantity": "the largest rise on the whole way from the reactants to the products, any desorption included, in eV", "methods_and_checks": ["Plane-wave PAW DFT on slabs in VASP 6.6.1, with no zero-point terms. A learned potential proposed the structures, r²SCAN+rVV10 converged them, and any other method is a single point on those. Where 17 saddles from the same search were set against experiments, mostly for small molecules on silicon and metals, r²SCAN+rVV10's energy from the gas was off by 0.38 eV on average (70% of their mean size), and too low in 16. Against seven measured activation energies of eliminations from silanes, halodisilanes and germanes in the gas, r²SCAN+rVV10 with zero-point terms was off by 0.18 eV on average (8%), and missed our mark on the changes between like reactions (0.28 eV off, or about 100% of their mean size). On those molecules ωB97M-V (7%) and CCSD(T) (5%) met our marks. The highest step of one atom's removal didn't predict the measured activation energies of eight whole etches of Si and SiO₂, and missed our mark. Three of those, all by halogens or their atoms, had a stage for which no path to a stable product was found, and the other five were off by 0.8 eV on average (about 80%). These checks, and any counts of repeated searches, are from calculations in our DFT code, another code. The quickest 26 of 28 steps that were searched afresh in both codes had the same sort of outcome, though in one a search found only a part of the path. Their r²SCAN+rVV10 barriers and other energies differed by a mean 0.018 eV (under 2%), and by at most 0.05 eV but for two reaction energies (0.13 and 0.28 eV), whose searches probably found different products. The other 2 weren't compared. RPBE has no dispersion term, so can put a state that dispersion binds, as it does a large adsorbed molecule, far too high. The methods' agreement is therefore also counted without it. A value “on a cluster” is a hybrid's on the slab, corrected to the named method on a cluster that is cut from it, and so isn't independent of that hybrid's."], "members": [{"member": "0, (*N)₂(*NH)SiCl, bond to *N (a back bond)", "note": "Its own record lists a doubt.", "r²SCAN+rVV10": 1.64, "CCSD(T) on a cluster": 1.95, "HSE06-D3(BJ)": 1.84, "rev-vdW-DF2": 1.55, "RPBE": 2.12, "ωB97M-V on a cluster": 1.83}, {"member": "0, (*N)₂(*NH)SiCl, bond to *NH (a back bond)", "note": "Its path reached no stable product. Its path passes a lower adduct in which the bond stays as a dative one (intermediate 1), and like steps that are written as additions stop at that adduct."}, {"member": "1, (*N)₂SiCl₂, bond to *N (a back bond)", "note": "Its own record lists a doubt. It counts from an adsorbed form off the path, in which the gas lies 6.5 Å from the nearest of the surface's reacting atoms, and 0.56 eV of it in r²SCAN+rVV10 is only the rise from there to the path's start. In its product the site's dative bond has parted too. The last earlier step costs about 1 eV or more in r²SCAN+rVV10, and the values here include the relief of any strain that it left.", "r²SCAN+rVV10": 0.62, "HSE06-D3(BJ)": 0.83, "rev-vdW-DF2": 0.64, "RPBE": 1.16}, {"member": "2, (*N)SiCl₃, bond to *N (a back bond)", "note": "Its own record lists a doubt. Its layer is crowded, and the value includes that strain or its relief.", "r²SCAN+rVV10": 0.78, "CCSD(T) on a cluster": 1.0, "HSE06-D3(BJ)": 0.9, "rev-vdW-DF2": 0.7, "RPBE": 0.98, "ωB97M-V on a cluster": 0.93}], "agreement": {"margin": 0.03, "all methods but CCSD(T) on a cluster and RPBE and ωB97M-V on a cluster": {"on_each_member's_sign": {"agree": 3, "disagree": 0}, "on_each_pair's_order": {"agree": 3, "disagree": 0}}, "all methods": {"on_each_member's_sign": {"agree": 3, "disagree": 0}, "on_each_pair's_order": {"agree": 2, "disagree": 1}}, "HSE06-D3(BJ) against r²SCAN+rVV10": {"on_each_member's_sign": {"agree": 3, "disagree": 0}, "on_each_pair's_order": {"agree": 3, "disagree": 0}, "mean_difference": 0.177, "mean_absolute_difference_as_percent_of_the_mean_size": 17.4, "mean_absolute_difference_in_changes_between_members_as_percent_of_their_mean_size": 8.8}, "rev-vdW-DF2 against r²SCAN+rVV10": {"on_each_member's_sign": {"agree": 3, "disagree": 0}, "on_each_pair's_order": {"agree": 3, "disagree": 0}, "mean_difference": -0.05, "mean_absolute_difference_as_percent_of_the_mean_size": 6.2, "mean_absolute_difference_in_changes_between_members_as_percent_of_their_mean_size": 10.8}, "RPBE against r²SCAN+rVV10": {"on_each_member's_sign": {"agree": 3, "disagree": 0}, "on_each_pair's_order": {"agree": 2, "disagree": 1}, "mean_difference": 0.407, "mean_absolute_difference_as_percent_of_the_mean_size": 40.1, "mean_absolute_difference_in_changes_between_members_as_percent_of_their_mean_size": 33.3}, "CCSD(T) on a cluster against r²SCAN+rVV10": {"on_each_member's_sign": {"agree": 2, "disagree": 0}, "on_each_pair's_order": {"agree": 1, "disagree": 0}, "mean_difference": 0.265, "mean_absolute_difference_as_percent_of_the_mean_size": 21.9, "mean_absolute_difference_in_changes_between_members_as_percent_of_their_mean_size": 10.5}, "ωB97M-V on a cluster against r²SCAN+rVV10": {"on_each_member's_sign": {"agree": 2, "disagree": 0}, "on_each_pair's_order": {"agree": 1, "disagree": 0}, "mean_difference": 0.17, "mean_absolute_difference_as_percent_of_the_mean_size": 14.0, "mean_absolute_difference_in_changes_between_members_as_percent_of_their_mean_size": 4.7}}}, {"quantity": "the saddle's energy from the gas, in eV", "methods_and_checks": ["Plane-wave PAW DFT on slabs in VASP 6.6.1, with no zero-point terms. A learned potential proposed the structures, r²SCAN+rVV10 converged them, and any other method is a single point on those. Where 17 saddles from the same search were set against experiments, mostly for small molecules on silicon and metals, r²SCAN+rVV10's energy from the gas was off by 0.38 eV on average (70% of their mean size), and too low in 16. Against seven measured activation energies of eliminations from silanes, halodisilanes and germanes in the gas, r²SCAN+rVV10 with zero-point terms was off by 0.18 eV on average (8%), and missed our mark on the changes between like reactions (0.28 eV off, or about 100% of their mean size). On those molecules ωB97M-V (7%) and CCSD(T) (5%) met our marks. The highest step of one atom's removal didn't predict the measured activation energies of eight whole etches of Si and SiO₂, and missed our mark. Three of those, all by halogens or their atoms, had a stage for which no path to a stable product was found, and the other five were off by 0.8 eV on average (about 80%). These checks, and any counts of repeated searches, are from calculations in our DFT code, another code. The quickest 26 of 28 steps that were searched afresh in both codes had the same sort of outcome, though in one a search found only a part of the path. Their r²SCAN+rVV10 barriers and other energies differed by a mean 0.018 eV (under 2%), and by at most 0.05 eV but for two reaction energies (0.13 and 0.28 eV), whose searches probably found different products. The other 2 weren't compared. RPBE has no dispersion term, so can put a state that dispersion binds, as it does a large adsorbed molecule, far too high. The methods' agreement is therefore also counted without it. A value “on a cluster” is a hybrid's on the slab, corrected to the named method on a cluster that is cut from it, and so isn't independent of that hybrid's."], "members": [{"member": "0, (*N)₂(*NH)SiCl, bond to *N (a back bond)", "note": "Its own record lists a doubt.", "r²SCAN+rVV10": 1.47, "CCSD(T) on a cluster": 1.81, "HSE06-D3(BJ)": 1.68, "rev-vdW-DF2": 1.4, "RPBE": 2.1, "ωB97M-V on a cluster": 1.67}, {"member": "0, (*N)₂(*NH)SiCl, bond to *NH (a back bond)", "note": "Its path reached no stable product. Its path passes a lower adduct in which the bond stays as a dative one (intermediate 1), and like steps that are written as additions stop at that adduct."}, {"member": "1, (*N)₂SiCl₂, bond to *N (a back bond)", "note": "Its own record lists a doubt. In its product the site's dative bond has parted too. The last earlier step costs about 1 eV or more in r²SCAN+rVV10, and the values here include the relief of any strain that it left.", "r²SCAN+rVV10": 0.43, "CCSD(T) on a cluster": 0.75, "HSE06-D3(BJ)": 0.66, "rev-vdW-DF2": 0.47, "RPBE": 1.13, "ωB97M-V on a cluster": 0.64}, {"member": "2, (*N)SiCl₃, bond to *N (a back bond)", "note": "Its own record lists a doubt. Its layer is crowded, and the value includes that strain or its relief.", "r²SCAN+rVV10": 0.46, "CCSD(T) on a cluster": 0.82, "HSE06-D3(BJ)": 0.69, "rev-vdW-DF2": 0.45, "RPBE": 0.98, "ωB97M-V on a cluster": 0.72}], "agreement": {"margin": 0.03, "all methods but CCSD(T) on a cluster and RPBE and ωB97M-V on a cluster": {"on_each_member's_sign": {"agree": 3, "disagree": 0}, "on_each_pair's_order": {"agree": 2, "disagree": 0, "too_close_to_tell": 1}}, "all methods": {"on_each_member's_sign": {"agree": 3, "disagree": 0}, "on_each_pair's_order": {"agree": 2, "disagree": 1}}, "HSE06-D3(BJ) against r²SCAN+rVV10": {"on_each_member's_sign": {"agree": 3, "disagree": 0}, "on_each_pair's_order": {"agree": 2, "disagree": 0, "too_close_to_tell": 1}, "mean_difference": 0.223, "mean_absolute_difference_as_percent_of_the_mean_size": 28.4, "mean_absolute_difference_in_changes_between_members_as_percent_of_their_mean_size": 1.9}, "rev-vdW-DF2 against r²SCAN+rVV10": {"on_each_member's_sign": {"agree": 3, "disagree": 0}, "on_each_pair's_order": {"agree": 2, "disagree": 0, "too_close_to_tell": 1}, "mean_difference": -0.0133, "mean_absolute_difference_as_percent_of_the_mean_size": 5.1, "mean_absolute_difference_in_changes_between_members_as_percent_of_their_mean_size": 10.6}, "CCSD(T) on a cluster against r²SCAN+rVV10": {"on_each_member's_sign": {"agree": 3, "disagree": 0}, "on_each_pair's_order": {"agree": 2, "disagree": 0, "too_close_to_tell": 1}, "mean_difference": 0.34, "mean_absolute_difference_as_percent_of_the_mean_size": 43.2, "mean_absolute_difference_in_changes_between_members_as_percent_of_their_mean_size": 3.8}, "RPBE against r²SCAN+rVV10": {"on_each_member's_sign": {"agree": 3, "disagree": 0}, "on_each_pair's_order": {"agree": 2, "disagree": 0, "too_close_to_tell": 1}, "mean_difference": 0.617, "mean_absolute_difference_as_percent_of_the_mean_size": 78.4, "mean_absolute_difference_in_changes_between_members_as_percent_of_their_mean_size": 17.3}, "ωB97M-V on a cluster against r²SCAN+rVV10": {"on_each_member's_sign": {"agree": 3, "disagree": 0}, "on_each_pair's_order": {"agree": 2, "disagree": 0, "too_close_to_tell": 1}, "mean_difference": 0.223, "mean_absolute_difference_as_percent_of_the_mean_size": 28.4, "mean_absolute_difference_in_changes_between_members_as_percent_of_their_mean_size": 5.8}}}, {"quantity": "the adsorption energy, in eV", "methods_and_checks": ["Plane-wave PAW DFT on slabs in VASP 6.6.1, with no zero-point terms. A learned potential proposed the structures, r²SCAN+rVV10 converged them, and any other method is a single point on those. Where 17 saddles from the same search were set against experiments, mostly for small molecules on silicon and metals, r²SCAN+rVV10's energy from the gas was off by 0.38 eV on average (70% of their mean size), and too low in 16. Against seven measured activation energies of eliminations from silanes, halodisilanes and germanes in the gas, r²SCAN+rVV10 with zero-point terms was off by 0.18 eV on average (8%), and missed our mark on the changes between like reactions (0.28 eV off, or about 100% of their mean size). On those molecules ωB97M-V (7%) and CCSD(T) (5%) met our marks. The highest step of one atom's removal didn't predict the measured activation energies of eight whole etches of Si and SiO₂, and missed our mark. Three of those, all by halogens or their atoms, had a stage for which no path to a stable product was found, and the other five were off by 0.8 eV on average (about 80%). These checks, and any counts of repeated searches, are from calculations in our DFT code, another code. The quickest 26 of 28 steps that were searched afresh in both codes had the same sort of outcome, though in one a search found only a part of the path. Their r²SCAN+rVV10 barriers and other energies differed by a mean 0.018 eV (under 2%), and by at most 0.05 eV but for two reaction energies (0.13 and 0.28 eV), whose searches probably found different products. The other 2 weren't compared. RPBE has no dispersion term, so can put a state that dispersion binds, as it does a large adsorbed molecule, far too high. The methods' agreement is therefore also counted without it. A value “on a cluster” is a hybrid's on the slab, corrected to the named method on a cluster that is cut from it, and so isn't independent of that hybrid's."], "members": [{"member": "0, (*N)₂(*NH)SiCl, bond to *N (a back bond)", "note": "Its own record lists a doubt.", "r²SCAN+rVV10": -0.18, "CCSD(T) on a cluster": -0.14, "HSE06-D3(BJ)": -0.16, "rev-vdW-DF2": -0.16, "RPBE": -0.02, "ωB97M-V on a cluster": -0.15}, {"member": "0, (*N)₂(*NH)SiCl, bond to *NH (a back bond)", "note": "Its own record lists a doubt. Its path passes a lower adduct in which the bond stays as a dative one (intermediate 1), and like steps that are written as additions stop at that adduct.", "r²SCAN+rVV10": -0.17, "CCSD(T) on a cluster": -0.12, "HSE06-D3(BJ)": -0.14, "rev-vdW-DF2": -0.14, "RPBE": 0.0, "ωB97M-V on a cluster": -0.14}, {"member": "1, (*N)₂SiCl₂, bond to *N (a back bond)", "note": "Its own record lists a doubt. In its product the site's dative bond has parted too.", "r²SCAN+rVV10": -0.2, "HSE06-D3(BJ)": -0.16, "rev-vdW-DF2": -0.17, "RPBE": 0.02}, {"member": "2, (*N)SiCl₃, bond to *N (a back bond)", "note": "Its own record lists a doubt. Its layer is crowded, and the value includes that strain or its relief.", "r²SCAN+rVV10": -0.32, "CCSD(T) on a cluster": -0.18, "HSE06-D3(BJ)": -0.21, "rev-vdW-DF2": -0.24, "RPBE": 0.15, "ωB97M-V on a cluster": -0.21}], "agreement": {"margin": 0.03, "all methods but CCSD(T) on a cluster and RPBE and ωB97M-V on a cluster": {"on_each_member's_sign": {"agree": 4, "disagree": 0}, "on_each_pair's_order": {"agree": 3, "disagree": 0, "too_close_to_tell": 3}}, "all methods": {"on_each_member's_sign": {"agree": 0, "disagree": 1, "too_close_to_tell": 3}, "on_each_pair's_order": {"agree": 0, "disagree": 3, "too_close_to_tell": 3}}, "HSE06-D3(BJ) against r²SCAN+rVV10": {"on_each_member's_sign": {"agree": 4, "disagree": 0}, "on_each_pair's_order": {"agree": 3, "disagree": 0, "too_close_to_tell": 3}, "mean_difference": 0.05, "mean_absolute_difference_as_percent_of_the_mean_size": 23.0, "mean_absolute_difference_in_changes_between_members_as_percent_of_their_mean_size": 59.6}, "rev-vdW-DF2 against r²SCAN+rVV10": {"on_each_member's_sign": {"agree": 4, "disagree": 0}, "on_each_pair's_order": {"agree": 3, "disagree": 0, "too_close_to_tell": 3}, "mean_difference": 0.04, "mean_absolute_difference_as_percent_of_the_mean_size": 18.4, "mean_absolute_difference_in_changes_between_members_as_percent_of_their_mean_size": 38.3}, "RPBE against r²SCAN+rVV10": {"on_each_member's_sign": {"agree": 0, "disagree": 1, "too_close_to_tell": 3}, "on_each_pair's_order": {"agree": 0, "disagree": 3, "too_close_to_tell": 3}, "mean_difference": 0.255, "mean_absolute_difference_as_percent_of_the_mean_size": 117.2, "mean_absolute_difference_in_changes_between_members_as_percent_of_their_mean_size": 208.5}, "CCSD(T) on a cluster against r²SCAN+rVV10": {"on_each_member's_sign": {"agree": 3, "disagree": 0}, "on_each_pair's_order": {"agree": 2, "disagree": 0, "too_close_to_tell": 1}, "mean_difference": 0.0767, "mean_absolute_difference_as_percent_of_the_mean_size": 34.3, "mean_absolute_difference_in_changes_between_members_as_percent_of_their_mean_size": 66.7}, "ωB97M-V on a cluster against r²SCAN+rVV10": {"on_each_member's_sign": {"agree": 3, "disagree": 0}, "on_each_pair's_order": {"agree": 2, "disagree": 0, "too_close_to_tell": 1}, "mean_difference": 0.0567, "mean_absolute_difference_as_percent_of_the_mean_size": 25.4, "mean_absolute_difference_in_changes_between_members_as_percent_of_their_mean_size": 53.3}}}, {"quantity": "the reaction energy, in eV", "methods_and_checks": ["Plane-wave PAW DFT on slabs in VASP 6.6.1, with no zero-point terms. A learned potential proposed the structures, r²SCAN+rVV10 converged them, and any other method is a single point on those. Where 17 saddles from the same search were set against experiments, mostly for small molecules on silicon and metals, r²SCAN+rVV10's energy from the gas was off by 0.38 eV on average (70% of their mean size), and too low in 16. Against seven measured activation energies of eliminations from silanes, halodisilanes and germanes in the gas, r²SCAN+rVV10 with zero-point terms was off by 0.18 eV on average (8%), and missed our mark on the changes between like reactions (0.28 eV off, or about 100% of their mean size). On those molecules ωB97M-V (7%) and CCSD(T) (5%) met our marks. The highest step of one atom's removal didn't predict the measured activation energies of eight whole etches of Si and SiO₂, and missed our mark. Three of those, all by halogens or their atoms, had a stage for which no path to a stable product was found, and the other five were off by 0.8 eV on average (about 80%). These checks, and any counts of repeated searches, are from calculations in our DFT code, another code. The quickest 26 of 28 steps that were searched afresh in both codes had the same sort of outcome, though in one a search found only a part of the path. Their r²SCAN+rVV10 barriers and other energies differed by a mean 0.018 eV (under 2%), and by at most 0.05 eV but for two reaction energies (0.13 and 0.28 eV), whose searches probably found different products. The other 2 weren't compared. RPBE has no dispersion term, so can put a state that dispersion binds, as it does a large adsorbed molecule, far too high. The methods' agreement is therefore also counted without it. A value “on a cluster” is a hybrid's on the slab, corrected to the named method on a cluster that is cut from it, and so isn't independent of that hybrid's."], "members": [{"member": "0, (*N)₂(*NH)SiCl, bond to *N (a back bond)", "note": "Its own record lists a doubt. It's to the lowest product found. The path's own is -0.00 eV in r²SCAN+rVV10.", "r²SCAN+rVV10": -0.1, "HSE06-D3(BJ)": 0.14, "rev-vdW-DF2": 0.03, "RPBE": 0.28}, {"member": "0, (*N)₂(*NH)SiCl, bond to *NH (a back bond)", "note": "Its path reached no stable product. Its path passes a lower adduct in which the bond stays as a dative one (intermediate 1), and like steps that are written as additions stop at that adduct."}, {"member": "1, (*N)₂SiCl₂, bond to *N (a back bond)", "note": "Its own record lists a doubt. It's to the lowest product found. The path's own is -2.03 eV in r²SCAN+rVV10. The lowest product also has Si85–N99 parted, which its energy includes. The last earlier step costs about 1 eV or more in r²SCAN+rVV10, and the values here include the relief of any strain that it left.", "r²SCAN+rVV10": -2.27, "HSE06-D3(BJ)": -1.91, "rev-vdW-DF2": -2.02, "RPBE": -2.28}, {"member": "2, (*N)SiCl₃, bond to *N (a back bond)", "note": "Its own record lists a doubt. Its layer is crowded, and the value includes that strain or its relief.", "r²SCAN+rVV10": -1.61, "CCSD(T) on a cluster": -1.41, "HSE06-D3(BJ)": -1.34, "rev-vdW-DF2": -1.43, "RPBE": -2.44, "ωB97M-V on a cluster": -1.42}], "agreement": {"margin": 0.03, "all methods but RPBE and CCSD(T) on a cluster and ωB97M-V on a cluster": {"on_each_member's_sign": {"agree": 2, "disagree": 1}, "on_each_pair's_order": {"agree": 3, "disagree": 0}}, "all methods": {"on_each_member's_sign": {"agree": 2, "disagree": 1}, "on_each_pair's_order": {"agree": 2, "disagree": 1}}, "HSE06-D3(BJ) against r²SCAN+rVV10": {"on_each_member's_sign": {"agree": 2, "disagree": 1}, "on_each_pair's_order": {"agree": 3, "disagree": 0}, "mean_difference": 0.29, "mean_absolute_difference_as_percent_of_the_mean_size": 21.9, "mean_absolute_difference_in_changes_between_members_as_percent_of_their_mean_size": 5.5}, "rev-vdW-DF2 against r²SCAN+rVV10": {"on_each_member's_sign": {"agree": 2, "disagree": 0, "too_close_to_tell": 1}, "on_each_pair's_order": {"agree": 3, "disagree": 0}, "mean_difference": 0.187, "mean_absolute_difference_as_percent_of_the_mean_size": 14.1, "mean_absolute_difference_in_changes_between_members_as_percent_of_their_mean_size": 5.5}, "RPBE against r²SCAN+rVV10": {"on_each_member's_sign": {"agree": 2, "disagree": 1}, "on_each_pair's_order": {"agree": 2, "disagree": 1}, "mean_difference": -0.153, "mean_absolute_difference_as_percent_of_the_mean_size": 30.7, "mean_absolute_difference_in_changes_between_members_as_percent_of_their_mean_size": 55.8}}}]}